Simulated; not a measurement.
{"formula": "RhPt5In2", "space_group": "Pbam", "property": "electric field gradients and quadrupole couplings", "method": {"name": "r²SCAN", "program": "dft", "known_error": "These runs use's own PAW data, which differ from the ground state's."}, "notes": ["The gradients are for atoms at rest. Vzz is the tensor's principal value of largest size. A coupling is the size of eQVzz/h, for the isotope's tabulated quadrupole moment Q (Stone, IAEA, INDC(NDS)-0833, 2021). A site's number counts its element's sites in the structure's order.", "Spin–orbit coupling is left out, which can move the gradients at and beside Pt and In. In our tests it moved some heavy elements' by next to nothing, and Bi's in Bi₂Se₃ by over half."], "caution": "Some of these results are doubtful; see the notes after them.", "structure": {"cell": {"a": 5.672, "b": 11.345, "c": 3.977}, "sites": [["Rh", "2a", 0, 0, 0], ["Pt", "2c", 0, 0.5, 0], ["Pt", "4g", 0.0068, 0.2494, 0], ["Pt", "4h", 0.2463, 0.6236, 0.5], ["In", "4h", 0.2426, 0.8762, 0.5]], "relaxed_in": "r²SCAN", "starting_structure": "a calculated one from the Alexandria database"}, "values": {"sites": {"Rh": {"Vzz_1e21_V_per_m2": -2.27, "asymmetry": 0.17}, "Pt1": {"Vzz_1e21_V_per_m2": -9.38, "asymmetry": 0.01, "Vzz_axis": "at 45° to its shortest bond (to Pt)"}, "Pt2": {"Vzz_1e21_V_per_m2": -9.9, "asymmetry": 0.01, "Vzz_axis": "at 45° to its shortest bond (to Pt)"}, "Pt3": {"Vzz_1e21_V_per_m2": -9.18, "asymmetry": 0.05, "Vzz_axis": "along c"}, "In": {"Vzz_1e21_V_per_m2": 0.55, "asymmetry": 0.29, "isotope": "115In", "quadrupole_coupling_size_MHz": 10.2, "highest_NQR_line_MHz": 1.69}}}, "ground_state": {"method": "r²SCAN", "program": "dft", "energy_above_hull_meV_per_atom": 16, "magnetic_order": "none"}, "notes_on_the_results": {"notes": ["By Löwdin's projections in the DFT code, Pt1's d orbitals hold 8.99 electrons, and dxy + dx²−y² − (dxz + dyz)/2 − dz² is +0.06, with z along the axis of Vzz; Pt2's d orbitals hold 9.00 electrons, and dxy + dx²−y² − (dxz + dyz)/2 − dz² is +0.06, with z along the axis of Vzz; Pt3's d orbitals hold 8.99 electrons, and dxy + dx²−y² − (dxz + dyz)/2 − dz² is +0.06, with z along the axis of Vzz. These counts move charge from anions to cations, so they compare only between sites with like neighbours, and to about 0.03 electron. A positive imbalance makes Vzz more positive, but uneven p orbitals, which aren't counted, often outweigh it.", "The gradient at Pt1, Pt2 and Pt3 is what is left of large parts that cancel.", "At Rh and In, a coarser mesh of k-points may change the gradient by up to a quarter, or by 0.04 × 10²¹ V/m² where it is small.", "We haven't compared a gradient at Pt1, Pt2 and Pt3 with measurement, so the known error doesn't cover it."]}, "run_times": {"this_property": ["r²SCAN single point with electric field gradients (16 atoms, 704 k-points): 3.8 min on 4 vCPUs (Intel Xeon).", "r²SCAN single point with electric field gradients on a coarser k-mesh as a check (16 atoms, 324 k-points): 1.8 min on 4 vCPUs (Intel Xeon).", "r²SCAN single point (16 atoms, 324 k-points): 27 s on 16 vCPUs (AMD EPYC).", "Together these used 29 vCPU-minutes."]}}